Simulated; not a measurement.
{"material": "amorphous Hf₀.₇Nb₀.₃O₂.₁₅ on GaN", "family": "amorphous insulators on GaN and silicon carbide", "design": {"channel": "GaN", "host": "Hf", "guest": "Nb", "share": 0.3, "nitrogen": 0}, "what": "one cell of amorphous Hf₀.₇Nb₀.₃O₂.₁₅", "formula": "Hf23Nb10O71", "method": "Quenched from the melt with the learned potential PET-MAD, which also gave the vibrations, and relaxed with its cell in r²SCAN (our DFT code). The gap with vibrations is from one snapshot, so its difference from the gap at rest is noisy. A gap is at Γ. It passes over one filled level for every 20 anions, and up to as many empty ones that are spread over fewer than ten atoms. The optical permittivity is from r²SCAN in VASP.", "check_against_measurements": {"summary": "Barriers for holes were compared with 18 photoemission values from three groups, mostly of simple oxides on GaN. A change of insulator within one group's values was 0.63 eV off, against 1.03 eV for predicting no change, but among the metal oxides alone it was hardly better than predicting no change. Barriers for electrons failed the same check (1.6 eV off, no better than no change), and oxynitrides, the interface's own dipole and the other properties are unchecked.", "properties": {"barrier for holes": {"bar": "missed, with an error in a change of 0.63 eV, where 0.5 was allowed and predicting no change gives 1.03", "least_change_taken_as_resolved": "0.65 eV"}}, "failed": {"barrier for electrons": "an error in a change of 1.63 eV, against a bar of 0.50 and 1.60 for predicting no change"}}, "known_limit": "Against 12 measured cases on GaN and SiC, ten of this method's conduction edges were within about 0.8 eV, as often high as low. MgO's was about 3 eV too low, and that of an oxide of Al and Ti 1.5 eV too high. So a change in the barrier for electrons between insulators was no better than predicting none.", "caveats": ["By our own rule, a cell is partly crystallised if its cations' strongest Bragg peak is over half a perfect crystal's. Glassy ones have 0.15 to 0.4 of it, and some lie between.", "The hybrid's gaps of these glasses can miss those of real films by about 2 eV either way. Silica's is 9.9 eV against a measured 8.9 (Afanas'ev and Stesmans, 2000), and MgO's barriers on GaN are 2.3 eV for holes and 0.1 for electrons, against a measured 1.2 and 2.8 (Supardan and colleagues, 2019)."], "quench_ps": 14.1, "partly_crystallised": false, "density_g_cm3": 7.253, "optical_permittivity_zz": 4.187, "gap_ev": {"r2scan": 4.141, "hse06": 5.226, "dielectric_dependent_pbe0": 5.894, "dielectric_dependent_pbe0_with_vibrations": 5.402}, "cations": {"Hf": {"anions_around": 6.435, "median_bond_angstrom": 2.112}, "Nb": {"anions_around": 5.3, "median_bond_angstrom": 1.95}}, "largest_force_left_ev_angstrom": 0.039, "structure_from_learned_potential": {"lattice_angstrom": [[11.197, 0.0, 0.0], [0.0, 11.197, 0.0], [0.0, 0.0, 11.197]], "sites_fractional": [["O", 0.3884, 0.1374, 0.8474], ["O", 0.8286, 0.5153, 0.0621], ["O", 0.7883, 0.8972, 0.4104], ["O", 0.3456, 0.1017, 0.6198], ["O", 0.6474, 0.5769, 0.4863], ["O", 0.9117, 0.2922, 0.9227], ["O", 0.319, 0.7435, 0.4412], ["O", 0.6773, 0.3543, 0.9809], ["Hf", 0.2078, 0.7637, 0.7946], ["O", 0.0355, 0.4416, 0.1413], ["Hf", 0.5451, 0.1538, 0.1714], ["O", 0.7988, 0.897, 0.8081], ["O", 0.8588, 0.3415, 0.2649], ["Nb", 0.3014, 0.2329, 0.9653], ["Nb", 0.4667, 0.5615, 0.7749], ["O", 0.9872, 0.311, 0.4448], ["Hf", 0.5792, 0.6381, 0.3339], ["O", 0.9861, 0.203, 0.122], ["O", 0.5084, 0.8318, 0.015], ["O", 0.6125, 0.6106, 0.7226], ["Hf", 0.0484, 0.3162, 0.274], ["Hf", 0.8186, 0.0349, 0.6855], ["Hf", 0.837, 0.3424, 0.0838], ["O", 0.6756, 0.3437, 0.4632], ["O", 0.2216, 0.3525, 0.051], ["O", 0.273, 0.0006, 0.3573], ["Hf", 0.2069, 0.0376, 0.1892], ["O", 0.4733, 0.9871, 0.4815], ["O", 0.4415, 0.5102, 0.3755], ["O", 0.3505, 0.0775, 0.0832], ["Hf", 0.7245, 0.9586, 0.9731], ["O", 0.8545, 0.1725, 0.5742], ["O", 0.2023, 0.4236, 0.3001], ["O", 0.4191, 0.2868, 0.5159], ["O", 0.1572, 0.1261, 0.9785], ["O", 0.4237, 0.2033, 0.3095], ["Hf", 0.2671, 0.5799, 0.4019], ["O", 0.1986, 0.8556, 0.6397], ["O", 0.5906, 0.3353, 0.2136], ["Hf", 0.7526, 0.5563, 0.6258], ["O", 0.0405, 0.8296, 0.8265], ["O", 0.1504, 0.6002, 0.7956], ["O", 0.4483, 0.2769, 0.0483], ["Nb", 0.6312, 0.97, 0.4014], ["Hf", 0.3889, 0.7081, 0.0596], ["Hf", 0.0316, 0.2365, 0.6036], ["Hf", 0.3907, 0.8608, 0.3354], ["O", 0.7532, 0.1641, 0.1273], ["O", 0.2084, 0.2889, 0.5817], ["O", 0.7507, 0.3969, 0.7019], ["Nb", 0.0907, 0.9238, 0.5363], ["O", 0.5564, 0.1912, 0.6894], ["Hf", 0.1698, 0.466, 0.6864], ["Nb", 0.8956, 0.7599, 0.8624], ["O", 0.565, 0.8063, 0.3973], ["O", 0.5772, 0.0549, 0.0107], ["O", 0.6676, 0.1306, 0.3522], ["O", 0.2634, 0.8586, 0.1803], ["O", 0.3726, 0.5139, 0.13], ["O", 0.5298, 0.9841, 0.2558], ["O", 0.1623, 0.5503, 0.534], ["O", 0.877, 0.6524, 0.5156], ["Nb", 0.997, 0.1523, 0.9222], ["Hf", 0.8016, 0.6714, 0.1214], ["O", 0.2026, 0.6522, 0.0439], ["O", 0.4398, 0.7198, 0.2294], ["O", 0.9461, 0.923, 0.609], ["O", 0.291, 0.8427, 0.9352], ["O", 0.1714, 0.6412, 0.2612], ["Hf", 0.8072, 0.2441, 0.4105], ["Nb", 0.8828, 0.7585, 0.3941], ["O", 0.9084, 0.1009, 0.3312], ["O", 0.0472, 0.9543, 0.1629], ["O", 0.1722, 0.1851, 0.2925], ["O", 0.9489, 0.7117, 0.2379], ["O", 0.4968, 0.9338, 0.7756], ["O", 0.5076, 0.3776, 0.8088], ["Nb", 0.8871, 0.0598, 0.1764], ["O", 0.8575, 0.6409, 0.7596], ["O", 0.3598, 0.4677, 0.6711], ["Hf", 0.4245, 0.9693, 0.9422], ["O", 0.7486, 0.7728, 0.9789], ["Nb", 0.5004, 0.037, 0.649], ["O", 0.668, 0.0013, 0.5849], ["O", 0.7823, 0.9296, 0.1465], ["O", 0.9946, 0.1192, 0.7566], ["O", 0.0179, 0.3792, 0.6979], ["O", 0.3749, 0.6945, 0.7542], ["Hf", 0.3839, 0.2797, 0.6973], ["Hf", 0.097, 0.7676, 0.1492], ["Nb", 0.1977, 0.499, 0.1388], ["Hf", 0.6702, 0.2909, 0.8103], ["O", 0.9021, 0.0285, 0.9795], ["Hf", 0.2918, 0.1679, 0.4457], ["O", 0.2523, 0.32, 0.8222], ["O", 0.6202, 0.5783, 0.1596], ["O", 0.4761, 0.5805, 0.9468], ["O", 0.1217, 0.0867, 0.518], ["O", 0.9641, 0.7232, 0.0214], ["Hf", 0.5199, 0.348, 0.3851], ["O", 0.0461, 0.8329, 0.4018], ["Hf", 0.5377, 0.4431, 0.0711], ["O", 0.7507, 0.6924, 0.2994], ["O", 0.7398, 0.119, 0.8246]]}, "structure_after_r2scan": {"lattice_angstrom": [[11.384, -0.311, -0.335], [-0.311, 11.181, 0.256], [-0.335, 0.256, 11.124]], "sites_fractional": [["O", 0.3734, 0.1444, 0.8519], ["O", 0.775, 0.5022, 0.0968], ["O", 0.7819, 0.8927, 0.4223], ["O", 0.3571, 0.0973, 0.6114], ["O", 0.6294, 0.5356, 0.461], ["O", 0.919, 0.2908, 0.9166], ["O", 0.3224, 0.7374, 0.4301], ["O", 0.6932, 0.3426, 0.9692], ["Hf", 0.1964, 0.7439, 0.8434], ["O", 0.0244, 0.4399, 0.1139], ["Hf", 0.536, 0.1597, 0.1838], ["O", 0.7856, 0.8951, 0.8133], ["O", 0.8749, 0.3398, 0.2597], ["Nb", 0.3066, 0.2514, 0.9751], ["Nb", 0.4712, 0.5555, 0.771], ["O", 0.0055, 0.2974, 0.4383], ["Hf", 0.5582, 0.6485, 0.3178], ["O", 0.0026, 0.1983, 0.1245], ["O", 0.5458, 0.8545, 0.9959], ["O", 0.5894, 0.6285, 0.6842], ["Hf", 0.0581, 0.3164, 0.2674], ["Hf", 0.8254, 0.0348, 0.6924], ["Hf", 0.8573, 0.3439, 0.076], ["O", 0.69, 0.3137, 0.4673], ["O", 0.2187, 0.352, 0.0568], ["O", 0.284, 0.0117, 0.3507], ["Hf", 0.1953, 0.0501, 0.1848], ["O", 0.4762, 0.9766, 0.4821], ["O", 0.429, 0.5161, 0.3526], ["O", 0.3576, 0.0942, 0.0949], ["Hf", 0.7017, 0.9495, 0.9718], ["O", 0.8682, 0.161, 0.5663], ["O", 0.2014, 0.4323, 0.2783], ["O", 0.4258, 0.3035, 0.5169], ["O", 0.1624, 0.1274, 0.9881], ["O", 0.4356, 0.2118, 0.3189], ["Hf", 0.2641, 0.5748, 0.3912], ["O", 0.1951, 0.843, 0.6833], ["O", 0.6014, 0.3435, 0.2257], ["Hf", 0.7314, 0.5589, 0.6182], ["O", 0.0359, 0.8165, 0.8589], ["O", 0.1412, 0.5905, 0.7827], ["O", 0.4597, 0.3002, 0.0441], ["Nb", 0.6284, 0.9654, 0.4066], ["Hf", 0.4465, 0.7, 0.0254], ["Hf", 0.0462, 0.2196, 0.5996], ["Hf", 0.3788, 0.8657, 0.3193], ["O", 0.778, 0.1735, 0.1199], ["O", 0.2216, 0.2781, 0.5903], ["O", 0.7539, 0.4042, 0.6975], ["Nb", 0.0857, 0.9093, 0.5737], ["O", 0.5531, 0.1931, 0.6906], ["Hf", 0.1738, 0.462, 0.6816], ["Nb", 0.8784, 0.7596, 0.8691], ["O", 0.5592, 0.8034, 0.3959], ["O", 0.5779, 0.0745, 0.0197], ["O", 0.6754, 0.1195, 0.3347], ["O", 0.237, 0.8752, 0.1849], ["O", 0.3474, 0.5467, 0.0826], ["O", 0.5186, 0.9847, 0.2572], ["O", 0.1594, 0.5326, 0.5171], ["O", 0.8591, 0.6465, 0.5217], ["Nb", 0.0001, 0.1527, 0.9284], ["Hf", 0.7901, 0.6737, 0.1333], ["O", 0.1545, 0.6658, 0.0211], ["O", 0.4319, 0.7422, 0.2031], ["O", 0.9404, 0.9099, 0.6351], ["O", 0.3204, 0.8395, 0.9583], ["O", 0.1658, 0.6421, 0.2441], ["Hf", 0.818, 0.2353, 0.4009], ["Nb", 0.8749, 0.7621, 0.4029], ["O", 0.9092, 0.0909, 0.3317], ["O", 0.0356, 0.9568, 0.1661], ["O", 0.1778, 0.1901, 0.2984], ["O", 0.9401, 0.7244, 0.2505], ["O", 0.4948, 0.9494, 0.7858], ["O", 0.5188, 0.382, 0.7893], ["Nb", 0.8849, 0.0554, 0.1749], ["O", 0.8323, 0.6435, 0.766], ["O", 0.3585, 0.4811, 0.6623], ["Hf", 0.4253, 0.9914, 0.9502], ["O", 0.7404, 0.7647, 0.981], ["Nb", 0.5085, 0.0359, 0.6449], ["O", 0.6702, 0.008, 0.5849], ["O", 0.7703, 0.9263, 0.1448], ["O", 0.9973, 0.1113, 0.7637], ["O", 0.0337, 0.3558, 0.6966], ["O", 0.371, 0.6664, 0.8352], ["Hf", 0.3832, 0.2748, 0.6964], ["Hf", 0.0826, 0.7712, 0.1471], ["Nb", 0.1893, 0.5166, 0.1133], ["Hf", 0.676, 0.2868, 0.8012], ["O", 0.8983, 0.0303, 0.9794], ["Hf", 0.3044, 0.1696, 0.4397], ["O", 0.2721, 0.3399, 0.8265], ["O", 0.5936, 0.6121, 0.1441], ["O", 0.5367, 0.5625, 0.9367], ["O", 0.1281, 0.067, 0.5326], ["O", 0.9375, 0.7032, 0.0332], ["Hf", 0.5389, 0.3679, 0.3978], ["O", 0.0401, 0.8232, 0.4362], ["Hf", 0.5929, 0.4414, 0.0673], ["O", 0.7383, 0.6932, 0.3055], ["O", 0.7398, 0.1186, 0.8151]]}, "run_times": ["r²SCAN and HSE06 on the channel's crystal in our DFT code (4 atoms): 11 s on 16 vCPUs (Intel Xeon).", "melt, quench and vibrations of the glass with PET-MAD, 6 runs (104 atoms): 2,087 to 2,902 s each on 4 vCPUs (AMD EPYC).", "r²SCAN relaxation of the glass in our DFT code, 6 runs (104 atoms): 132 to 905 s each on 16 vCPUs (AMD EPYC, Intel Xeon).", "levels of the glass in our DFT code, once with HSE06 and twice with dielectric-dependent PBE0, 6 runs (104 atoms): 396 to 592 s each on 16 vCPUs (AMD EPYC, Intel Xeon).", "melt and quench of the insulator on the channel with PET-MAD, 10 runs (281 atoms): 957 to 2,094 s each on 16 vCPUs (AMD EPYC).", "r²SCAN relaxation of the stack in our DFT code, 10 runs (371 atoms): 484 to 1,614 s each on 16 vCPUs (Intel Xeon)."]}